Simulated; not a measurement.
{"formula": "Mg2NbPt9", "space_group": "P4/mmm", "property": "relaxed structure and formation energy", "method": {"name": "r²SCAN", "program": "our DFT code", "known_error": "On alloys and other crystals with few anions or none in our tests, it missed measured formation enthalpies by 0.05 eV per atom and volumes by 1.5% on average. Its competing phases and elements may have used any of our builds. Put on one zero, their energies agreed within 0.13 meV per atom in nine of ten, but about one magnetic run in fifty ended in another state."}, "notes": ["A learned potential took the relaxation's first steps, and DFT finished it. No distortion of lower symmetry was looked for, except any that an order of spins or orbitals brings, so the crystal may be unstable against one.", "The values with spin–orbit coupling rest on a further run, with no atom moved. All the others leave it out. In our tests on six compounds, our DFT code and VASP differed by 0.01 eV per atom on average in the coupling's effect on the formation energy.", "The hull is built from a list of measured and predicted phases of these elements, in the same method. Most of those were relaxed by a learned potential and then loosely by DFT, which in a few left the potential's cell as it was.", "In our tests the cohesive energies of 22 transition metals missed by 0.4 eV per atom on average, and a compound carries its elements' errors in proportion.", "The states at the Fermi level are averaged over about 0.1 eV.", "A label such as Pt1 counts that element's sites, in the structure's order.", "The formation energy is relative to hcp Mg, bcc Nb and fcc Pt.", "Our list of phases has no other structure of this formula, so none was compared."], "values": {"formation_energy_eV_per_atom": -0.695, "energy_above_hull_meV_per_atom": 3, "cohesive_energy_eV_per_atom": 5.78, "band_gap_eV": 0.0, "states_at_fermi_level_per_eV_per_atom": 0.73, "unenhanced_sommerfeld_coefficient_mJ_per_K2_per_mol_of_atoms": 1.71, "density_g_per_cm3": 17.16, "volume_Å3_per_atom": 15.3, "magnetic_order": "none", "formation_energy_with_spin_orbit_eV_per_atom": -0.669, "band_gap_with_spin_orbit_eV": 0.0, "states_at_fermi_level_with_spin_orbit_per_eV_per_atom": 0.71, "dimensions_of_bonding": 3, "is_polar": false, "nearest_neighbours_Å": {"Mg–Pt": 2.75, "Nb–Pt": 2.77, "Pt–Pt": 2.77}, "neighbours": {"Mg": "12 Pt (4 at 2.75, 4 at 2.79 and 4 at 2.84 Å) [cuboctahedron]", "Nb": "12 Pt (8 at 2.77 and 4 at 2.79 Å) [cuboctahedron]", "Pt1": "8 Pt at 2.77 Å and 4 Nb at 2.79 Å [cuboctahedron]", "Pt2": "4 Mg at 2.75 Å and 8 Pt (4 at 2.78 and 4 at 2.79 Å) [cuboctahedron]", "Pt3": "8 Pt (4 at 2.78 and 4 at 2.80 Å) and 4 Mg at 2.79 Å [cuboctahedron]", "Pt4": "2 Nb at 2.77 Å, 8 Pt (2 at 2.77, 4 at 2.79 and 2 at 2.80 Å) and 2 Mg at 2.84 Å [cuboctahedron]"}, "shortest_distances_of_other_pairs_Å": {"Mg–Mg": 3.83, "Nb–Nb": 3.94, "Mg–Nb": 3.99}, "lowest_mixture_of_other_formulas": [{"formula": "MgNbPt6", "space_group": "P4/mmm", "share_of_atoms": 0.667, "formation_energy_eV_per_atom": -0.734, "structure_is_from": "Alexandria"}, {"formula": "MgPt3", "space_group": "Pm-3m", "share_of_atoms": 0.333, "formation_energy_eV_per_atom": -0.625, "structure_is_from": "the Materials Project"}], "energy_above_that_mixture_meV_per_atom": 3}, "structure": {"cell": {"a": 3.944, "c": 11.803}, "sites": [["Mg", "2g", 0, 0, 0.3379], ["Nb", "1a", 0, 0, 0], ["Pt", "1c", 0.5, 0.5, 0], ["Pt", "2e", 0, 0.5, 0.5], ["Pt", "2h", 0.5, 0.5, 0.3334], ["Pt", "4i", 0, 0.5, 0.1648]], "relaxed_in": "r²SCAN", "before_relaxation": {"source": "a calculated one from the Alexandria database", "space_group": "P4/mmm", "cell": {"a": 3.976, "c": 11.899}, "sites": [["Mg", "2g", 0, 0, 0.3376], ["Nb", "1a", 0, 0, 0], ["Pt", "1c", 0.5, 0.5, 0], ["Pt", "2e", 0, 0.5, 0.5], ["Pt", "2h", 0.5, 0.5, 0.3333], ["Pt", "4i", 0, 0.5, 0.1649]]}}, "notes_on_the_results": {"notes": ["The relaxed crystal is itself among the listed phases, one from Alexandria.", "No lower state came from starting with parallel or opposed spins."]}, "run_times": {"relaxation_and_ground_state": ["The learned potential PET-MAD, first guess at the structure, which DFT may not use (12 atoms): 10 s on 4 vCPUs (AMD EPYC).", "Our DFT code, r²SCAN single point, 9 runs (12 atoms): from 7 s (50 k-points, spin-polarised) to 24 s (243 k-points, spin-polarised, light settings) on 4 vCPUs (AMD EPYC), summing to 2.8 min.", "Our DFT code, r²SCAN single point, 2 runs (12 atoms, 243 k-points, spin-polarised, light settings): 13 to 16 s each on 16 vCPUs (AMD EPYC).", "Our DFT code, r²SCAN relaxation (12 atoms, 196 k-points, 5 steps): 8 s on 16 vCPUs (AMD EPYC).", "Our DFT code, r²SCAN single point with band energies (12 atoms, 256 k-points, bands at 126 k-points): 13 s on 16 vCPUs (AMD EPYC).", "Our DFT code, r²SCAN single point with density of states (12 atoms, 128 k-points, 1,024-point k-mesh for the density of states): 12 s on 16 vCPUs (AMD EPYC).", "Our DFT code, r²SCAN+SOC single point with density of states (12 atoms, 128 k-points, 1,024-point k-mesh for the density of states): 32 s on 16 vCPUs (AMD EPYC).", "Together these used 37 vCPU-minutes."]}}